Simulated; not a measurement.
{"formula": "NaAsSe2", "space_group": "Pbca", "property": "relaxed structure and ground state", "method": {"name": "HSEsol", "program": "dft", "in_general": "The crystal is relaxed with density functional theory in a plane-wave PAW code, using HSEsol, a hybrid of PBEsol with a quarter of exact exchange at short range, with spin. DFT starts from a learned potential's guess (PET-MAD or PET-OMat) where that lies near the starting structure, and from the starting structure too where the guess goes far. A few collinear magnetic orders are tried wherever a moment survives, and the relaxation keeps the starting symmetry unless such an order lowers it. All this is at 0 K, for perfectly ordered crystals, without zero-point energy, spin–orbit coupling, a Hubbard U or long-range dispersion forces. Here r²SCAN relaxes each crystal first and searches its magnetic orders. HSEsol then relaxes it again on a coarser k-mesh, and its energy is corrected to the usual mesh by the change that r²SCAN shows between the two. In HSE06, where we tested it, that leaves an error of about 2 meV per atom in an insulator, and up to 20 in a metal. Where both functionals give a crystal no moments and a gap of over 0.15 eV, and r²SCAN shows that the coarser mesh displaces its structure, that is corrected in the same way.", "caveats": ["HSEsol keeps HSE06's screening length, which HSE06's authors chose partly by its agreement with 13 solids' measured band gaps, and this crystal may have been among them."]}, "values": {"volume_Å3_per_atom": 25.98, "density_g_per_cm3": 4.09, "formation_energy_eV_per_atom": -0.603, "band_gap_eV": 1.7, "least_direct_gap_eV": 1.7, "magnetic_order": "none"}, "structure": {"cell": {"a": 5.763, "b": 24.201, "c": 11.923}, "sites": [["Na", "8c", 0.2323, 0.2511, 0.1233], ["Na", "8c", 0.2423, 0.4985, 0.6242], ["As", "8c", 0.2156, 0.6095, 0.8532], ["As", "8c", 0.2568, 0.1412, 0.3534], ["Se", "8c", 0.1776, 0.1252, 0.1552], ["Se", "8c", 0.2328, 0.2361, 0.3727], ["Se", "8c", 0.2055, 0.1249, 0.6548], ["Se", "8c", 0.2421, 0.5147, 0.8735]], "relaxed_in": "HSEsol", "starting_structure": "a measured one from the Crystallography Open Database", "before_relaxation": {"space_group": "Pbca", "cell": {"a": 5.83, "b": 24.27, "c": 11.82}, "sites": [["Na", "8c", 0.199, 0.2481, 0.1247], ["Na", "8c", 0.2401, 0.5007, 0.6266], ["As", "8c", 0.2122, 0.6122, 0.8565], ["As", "8c", 0.2252, 0.1385, 0.3559], ["Se", "8c", 0.1426, 0.1219, 0.1553], ["Se", "8c", 0.2031, 0.2331, 0.3734], ["Se", "8c", 0.2068, 0.1284, 0.6553], ["Se", "8c", 0.2405, 0.5182, 0.8761]]}}, "measured": ["Measured at an unlisted temperature: a = 5.830 Å, b = 24.270 Å and c = 11.820 Å (Eisenmann and Schäfer, Zeitschrift für anorganische und allgemeine Chemie 456, 87, 1979; COD 1527333). The relaxed volume is 0.6% smaller. In the measured cell, the relaxed fractional coordinates put every atom within 0.22 Å of its measured place."], "notes_on_the_results": {"notes": ["Relaxed NaAsSe₂: space group Pbca, 64 atoms in the primitive cell, 25.98 Å³ per atom, 4.09 g/cm³", "Neighbours: Na1 and Na2 have 6 Se at 2.90 to 3.09 Å [NaSe₆ octahedron, angles 76 to 105°]. As1 and As2 have 3 Se at 2.31 to 2.46 Å [AsSe₃ trigonal pyramid]. Se1 and Se3 have 2 As at 2.44 to 2.46 Å (101 to 102° apart) and 2 Na at 3.03 to 3.09 Å. Se2 and Se4 have 1 As at 2.31 Å and 4 Na at 2.90 to 3.01 Å.", "Formation energy: −0.603 eV per atom, from bcc Na (space group Im-3m), black As (space group Cmce; HSEsol puts this form 19 meV per atom lower than grey As) and trigonal Se (space group P3_121).", "Magnetism: no moments.", "r²SCAN had relaxed the crystal to 26.84 Å³ per atom.", "Band gap (HSEsol): 1.70 eV, direct, at Γ. On this structure r²SCAN's gap is 1.36 eV, and direct."]}, "run_times": {"this_calculation": ["The learned potential PET-MAD, first guess at the structure, which DFT may not use (64 atoms): 12 s on 4 vCPUs (Intel Xeon).", "r²SCAN single point, 4 runs (64 atoms): from 76 s (8 k-points, spin-polarised) to 3.0 min (30 k-points) on 16 vCPUs, summing to 7.2 min.", "r²SCAN single point, 2 runs (64 atoms, 3 k-points): 19 to 22 s each on 4 vCPUs (AMD EPYC).", "r²SCAN relaxation, 3 runs (64 atoms): from 29 s (3 k-points, 6 steps) to 5.1 min (48 k-points, 7 steps) on 16 vCPUs, summing to 9.0 min.", "HSEsol relaxation (64 atoms, 3 k-points, 6 steps): 38 min on 32 vCPUs (AMD EPYC).", "HSEsol single point (64 atoms, 3 k-points): 17 min on 32 vCPUs (Intel Xeon).", "r²SCAN single point with band energies, 2 runs (64 atoms, 8 k-points): 66 s (bands at 31 k-points) and 2.3 min (bands at 44 k-points) on 16 vCPUs.", "HSEsol single point with band energies (64 atoms, 4 k-points, bands at 3 k-points): 28 min on 32 vCPUs (AMD EPYC).", "Together these used 49 vCPU-hours."]}}